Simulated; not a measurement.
{"what": "Modifying a surface, as before an etch: added HF, on hydroxylated α-Al₂O₃(0001), with 15.3 bridging OH per nm²", "coverage": "4 HF molecules in the cell, which is 2.9 per nm², or 4/7 for each (1×1) cell of the unreconstructed face", "series": "The coverage changes, through 1, 2, 4, 6 and 8 in the cell.", "method": "Plane-wave PAW DFT in our DFT code, with a smooth cutoff centred on 570 eV, a Γ-centred 2×2 mesh, a dipole correction, and Gaussian smearing of 0.02 eV, extrapolated to zero. Slabs and gases were relaxed in r²SCAN+rVV10. RPBE, rev-vdW-DF2 and HSE06 are single points on the r²SCAN+rVV10 structures and lattice, and of those only rev-vdW-DF2 has dispersion. The cell keeps the untreated lattice, so a modified layer can be strained. Energies have no zero-point, thermal or spin–orbit terms, and none is a barrier. Each slab's energy had a search for lower electronic states, spin-polarised ones included (a lighter one in HSE06). Each gas is the lowest of a few shapes, in each functional's own lowest spin, which needn't be the measured ground state.", "starting_surface": "Al₄₉H₂₁O₈₄, over 137.0 Å². The slab was cut from the bulk crystal, with 4 Al–O₃–Al layers, of which the lowest is held. Each outer Al was replaced by three H. Its back is bare and relaxed.", "search": "Basin hopping with short anneals, on the learned potentials PET-MAD-XS and PET-MAD-S (1.6), which have no spin, tried 6,336 structures, with the added atoms on the surface, in its bonds and beneath it. From the lowest, 400 more were tried on another learned potential. The lowest structures with other added elements were also tried here, first on a learned potential. The surface's own atoms could move, but none was added or lost. A structure didn't count if a molecule had come off (but for a hydride that hydrogen bonds hold), if two like added atoms had bonded, if one lay among the held atoms, or if it stood over 6 Å above the starting top. DFT calculated 20 of them and relaxed 18, with PET-MAD-S choosing the optimiser's steps. The lowest in this cell needn't be the real surface's form, nor one that it can reach.", "known_errors": "This surface's values haven't been checked against measurements. On elemental metals, r²SCAN+rVV10 overbound 14 measured adatoms by a mean 12% of their bonds (0.41 eV), and RPBE erred by 5%. Against nine measured enthalpies of reactions among main-group gases, the bare electronic energies were off by a mean 2% (0.16 eV) in r²SCAN+rVV10, 8% in RPBE, 5% in rev-vdW-DF2 and 2% in HSE06. Against four of tungsten's fluorides, which also lack spin–orbit coupling, r²SCAN+rVV10 overbound by a mean 7% (0.9 eV). Removal energies haven't been checked against measurements, and aren't etch rates. They can jump by several eV between coverages, with how well the hole heals. Of about 1,600 whose remaining atoms another calculation also reached, a fifth were over 10% lower with the rest in its lowest known form. RPBE's removal energies can be far below the others'. In one test each on Si, TiN and HfO₂, relaxing the slabs in RPBE at its own volume raised them by 1, 5 and 19% (up to 0.65 eV), which closed under a fifth of that difference. A second search, twice as hard and from another seed, ended over 0.05 eV a cell above or below the first in 3 of 78 plain overlayers, and in 33 of 76 rebuilt layers. Those 33 differed by a median 3% of the mean reaction energy (0.04 eV), and four by over 10%. On the same structures and one k-point, VASP differed from our DFT code by a mean 0.7% in both 173 reaction energies (0.01 eV) and 100 removal energies (0.03 eV). Lower structures can still have been missed. A rebuilt layer's shift of levels depends on the structure that its search ended in, which all the methods share. In 76 such layers a second search moved it by a mean 22% (0.24 eV) in r²SCAN+rVV10, and by up to 2 eV, with a change of sign. It moved 78 plain overlayers' shifts by a mean 4%, and seven of those by 0.05 to 0.5 eV.", "lowest_structure_in_r²SCAN+rVV10": "Back bonds broken in the cell: 8 (8 of them to the starting surface's bridging OH, NHₓ or F). Added atoms that lie beneath a neighbour, other than H on N, O or a halogen: 0. Still whole: 0 of the 4 HF. Formed, and still on the surface: 4 H₂O.", "reaction_energies_eV (negative is downhill)": [{"reaction": "HF(g) → HF(surface, split or whole)", "mean_from_the_starting_surface": {"r²SCAN+rVV10": -1.36, "RPBE": -1.08, "rev-vdW-DF2": -1.28, "HSE06": -1.2}, "methods_on_its_sign": "they agree", "mean_from_2_to_4_in_the_cell": {"r²SCAN+rVV10": -1.36, "RPBE": -1.09, "rev-vdW-DF2": -1.26, "HSE06": -1.2}}], "taking_off_an_atom": {"about": "The energy to take one atom of the surface into the gas, alone or with ligands from within 5 Å. PET-MAD-S ranked up to 12 unlike atoms that have enough within that reach, mostly with only their own and the nearest others, and DFT relaxed what the easiest of those left behind. That had no further search, so each value is an upper bound on its reaction's energy in this cell. A lone atom was taken from a modified site. Bonds and moves are net changes, since a like atom can drop into the hole. Only these products were tried.", "from_this_surface": [{"leaves_as": "AlF₃(g)", "its_unpaired_electrons_in_r²SCAN+rVV10": 0, "energy_eV": {"r²SCAN+rVV10": 8.17, "RPBE": 5.06, "rev-vdW-DF2": 7.01, "HSE06": 6.96}, "methods_on_the_sign": "they agree", "bonds_cut": {"Al–O": 6, "Al–F": 6}, "net_bonds_gained_by_the_rest": {"Al–O": 1}, "its_ligands": "It had none of its 3 ligands, and took 3 from other atoms.", "atoms_tried": 3, "largest_move_of_the_rest_Å": 2.24}, {"leaves_as": "H₂O(g)", "its_unpaired_electrons_in_r²SCAN+rVV10": 0, "energy_eV": {"r²SCAN+rVV10": 0.71, "RPBE": 0.27, "rev-vdW-DF2": 0.65, "HSE06": 0.5}, "methods_on_the_sign": "they agree", "its_ligands": "It had 2 of its 2 ligands already.", "atoms_tried": 12, "largest_move_of_the_rest_Å": 0.47}]}, "the_modified_layer": {"about": "All in r²SCAN+rVV10, as means over each group. For the surface's own atoms, two numbers are the values before and after the modification. Bonds are judged by distance. A back bond joins two of the starting surface's atoms, other than H and terminal groups, and counts as broken once it's 25% longer or another atom has gone into it. ICOHP (more negative for a stronger covalent bond, and not a bond energy) and the bond order ICOBI come from our DFT code's own, still provisional projection, and compare only between bonds of the same elements. Bader's charges are left out where their basins are in doubt. Löwdin's depend on the projection, and show only trends.", "added_atoms": [{"atoms": "4 F, bonded to 2 Al", "height_over_those_Å": 1.02, "Bader_charge_e": -0.91, "Löwdin_charge_e": -0.48, "F–Al": {"length_Å": 1.849, "range_Å": [1.77, 1.93], "ICOHP_eV": -4.88, "ICOBI": 0.34}}, {"atoms": "4 H, bonded to 1 O", "height_over_those_Å": -0.34, "Bader_charge_e": 0.61, "Löwdin_charge_e": 0.4, "H–O": {"length_Å": 0.977, "ICOHP_eV": -9.29, "ICOBI": 0.77}}], "lowest_and_highest_added_atom_over_the_starting_top_Å": [-0.92, 2.41], "mean_distance_to_the_nearest_like_added_atom_Å": {"H": 3.08, "F": 4.87}, "the_surface's_atoms": [{"atoms": "8 Al, bonded to 1 F of the added atoms", "rise_Å": -0.02, "Bader_charge_e": [2.6, 2.6], "change_of_Löwdin_charge_e": 0.02, "back_bonds_an_atom": {"before": 6.0, "kept": 5.0, "broken": 1.0}, "kept_back_bonds": {"to": "O", "length_Å": [1.897, 1.884], "ICOHP_eV": [-4.78, -4.91], "ICOBI": [0.398, 0.407]}}, {"atoms": "4 lifted O, bonded to 1 H of the added atoms", "rise_Å": 2.47, "Bader_charge_e": [-1.45, -1.22], "change_of_Löwdin_charge_e": 0.03, "back_bonds_an_atom": {"before": 2.0, "kept": 0.0, "broken": 2.0}}], "broken_back_bonds_in_the_cell": 8, "held_by_hydrogen_bonds_alone": {"H₂O": 4}}, "levels_eV": {"about": "The edges are the highest filled and lowest empty levels on the mesh, from the vacuum over the top face. The whole slab's are often states of its untreated back, so the upper half's take only levels with a third or more of their weight above about the starting slab's middle, and can jump by 1 eV or more as a level crosses that share. They are a thin slab's, which may be surface states, and aren't the bulk's ionisation energy or electron affinity.", "edges": {"r²SCAN+rVV10": {"before": {"whole_slab": [-5.57, -0.57], "upper_half": [-5.71, -0.57]}, "after": {"whole_slab": [-6.47, -1.01], "upper_half": [-6.52, -0.82]}}, "HSE06": {"before": {"whole_slab": [-6.32, -0.63], "upper_half": [-6.5, -0.63]}, "after": {"whole_slab": [-7.26, -1.0], "upper_half": [-7.35, -0.88]}}}, "rise_of_the_vacuum_level_over_the_held_atoms'_potential": {"r²SCAN+rVV10": 0.9, "RPBE": 0.87, "rev-vdW-DF2": 0.86, "HSE06": 0.94}}, "other_structures": {"others_that_r²SCAN+rVV10_relaxed_to_within_0.01_to_0.2_eV_a_cell": 5, "some_with_other_sites_or_bonds (which needn't be the next lowest)": [{"r²SCAN+rVV10_energy_above_this_one_eV_a_cell": 1.92, "added_atoms": "4 F bonded to 1 H; 4 H bonded to 1 F. Broken bonds of the surface's own: 0."}]}, "structure": {"about": "Relaxed in r²SCAN+rVV10, in Cartesian Å, and without its 70 deepest atoms.", "cell": [[12.576, 0.0, 0.0], [-6.288, 10.891, 0.0], [0.0, 0.0, 27.0]], "added": ["H 4.77 8.06 11.88", "H 4.96 0.09 10.54", "H 7.04 2.91 10.24", "H 6.56 5.48 10.21", "F -4.77 10.52 8.55", "F 9.59 1.17 8.55", "F 3.18 4.62 8.55", "F 8.70 5.83 8.55"], "others": ["H 6.50 3.69 11.45", "H 5.95 1.00 11.28", "O 6.83 5.74 11.12", "H 5.89 7.32 11.11", "O 5.25 8.07 11.05", "O 5.79 0.08 11.03", "H 7.76 5.96 11.02", "O 6.43 2.83 11.02", "H 6.85 0.30 9.51", "H -0.11 9.15 9.51", "H 5.28 2.91 9.51", "H 5.45 9.44 9.49", "H 4.43 7.57 9.49", "H -1.86 3.36 9.48", "H 1.76 6.30 9.47", "H 2.63 1.73 9.45", "H 11.67 1.27 9.44", "H -2.70 7.92 9.44", "H 3.04 9.87 8.74", "H -0.61 6.82 8.69", "H 0.83 3.31 8.68", "H 7.60 8.32 8.66", "H 8.49 3.65 8.65", "O 2.29 9.27 8.64", "O 5.19 9.77 8.63", "O 7.69 3.09 8.62", "O -0.47 1.52 8.62", "O 4.06 0.01 8.62", "H 5.19 5.57 8.62", "O 6.07 5.14 8.61", "O -1.35 6.20 8.61", "O -0.29 8.89 8.60", "O 0.63 4.26 8.60", "O 6.81 7.75 8.59", "O 1.57 6.61 8.58", "O 5.11 2.70 8.58", "O -2.98 8.23 8.58", "O 4.27 7.30 8.57", "O 10.48 3.56 8.57", "O 2.42 2.03 8.57", "H 4.78 0.66 8.56", "O 6.97 0.44 8.56", "Al 2.71 7.75 7.75", "Al -0.90 4.68 7.74", "Al -1.81 9.36 7.74", "Al 12.56 0.01 7.71", "Al 8.06 1.56 7.71", "Al 3.59 3.12 7.70", "Al 7.19 6.25 7.68", "Al 0.92 9.83 7.43", "Al 6.29 3.64 7.41", "Al 5.41 8.30 7.40", "Al 2.69 0.54 7.38", "Al 1.77 5.18 7.38", "Al -2.67 6.75 7.37", "Al 10.78 2.08 7.36", "O -3.20 9.82 6.48", "O 1.31 8.24 6.48", "O 1.09 0.97 6.48", "O 7.47 4.78 6.48", "O 8.36 0.11 6.47", "O -0.68 10.29 6.47", "O -2.30 5.14 6.47", "O 11.18 0.47 6.47", "O 3.82 8.73 6.47", "O 4.70 4.08 6.47", "O 2.97 6.32 6.47", "O 2.21 3.59 6.46", "O 9.19 2.51 6.46", "O 6.57 9.46 6.46", "O -1.52 7.91 6.46", "O 6.70 2.05 6.46", "O -0.63 3.22 6.46", "O 3.87 1.68 6.46", "O 0.20 5.63 6.46", "O 8.32 7.18 6.45", "O 5.81 6.71 6.44", "Al 3.58 10.36 5.62", "Al 5.40 1.03 5.62", "Al 0.01 7.27 5.62", "Al 4.49 5.71 5.61", "Al -4.49 8.82 5.61", "Al 0.89 2.60 5.61", "Al 8.98 4.15 5.61"]}, "run_times": ["r²SCAN+rVV10 relaxation of the starting surface in our DFT code, with other functionals' single points (154 atoms): 401 s on 16 vCPUs (AMD EPYC).", "r²SCAN+rVV10 relaxations of a gas in our DFT code, with other functionals' single points, 3 runs (2 to 4 atoms): 85 to 1,851 s each on 8 vCPUs (AMD EPYC).", "relaxations with the treatment undone, on the learned potential PET-MAD-S (1.6): 28 s on 16 vCPUs (AMD EPYC).", "HSE06 single points in our DFT code, from r²SCAN+rVV10's states, 2 runs (154 to 162 atoms): 37 to 96 s each on one H100.", "basin hopping on the learned potentials PET-MAD-XS and PET-MAD-S (1.6), 2 runs (162 atoms): 4,817 to 5,439 s each on 16 vCPUs (AMD EPYC).", "random changes to structures, with no calculation, 2 runs: 10 to 11 s each on 4 vCPUs (Intel Xeon).", "relaxations with a learned potential, and not DFT, 3 runs (162 atoms): 2 to 54 s each on one shared H100.", "r²SCAN+rVV10 relaxations of a coverage's candidates in our DFT code, with other functionals' single points (162 atoms): 4,729 s on 16 vCPUs (Intel Xeon).", "r²SCAN+rVV10 relaxations of the surfaces that products leave behind, in our DFT code, with other functionals' single points (159 atoms): 3,539 s on 16 vCPUs (Intel Xeon)."]}